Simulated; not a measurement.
{"fragment": "PhEt", "formula": "C8H10", "abbreviations": {"PhEt": "ethylbenzene, C8H10"}, "face": "Mo(111)", "about": "Part of a network of reactions for the thermal atomic layer deposition of Mo on itself. The slab was cut from the crystal at rev-vdW-DF2's lattice (a = 3.149 Å), and is 9.7 Å thick, with its lowest 50% of atoms held. In rev-vdW-DF2 its surface energy is 8% above that of the lowest face that was tried, (110). In rev-vdW-DF2's tests of this slab with Cl, CO and an adatom, a finer k-mesh than the energies' moved an energy of adsorption by up to 0.03 eV (1.5%), a wider cell (where the site was the same) by 0.010 eV (0.6%), and more held layers by 0.06 eV (3.7%), where the percentages are of those energies' mean size.", "method": "Plane-wave PAW DFT. rev-vdW-DF2 made the structures and vibrations, from starts that learned potentials proposed, and r²SCAN+rVV10, optB88-vdW and RPBE are single points on those structures. optB88-vdW is close kin to rev-vdW-DF2, so their agreement shows little, and RPBE has no dispersion, so it binds large fragments too weakly. A star marks what is adsorbed. Each fragment is alone in its cell on a clean face, where a film that grows is crowded and rough. Energies are electronic, with no zero-point energy unless they say so. The slab is Mo84, with its lowest 42 atoms held, in a cell of 1.20 nm² by 27.5 Å, with a dipole correction. Its k-mesh is 2×2 shifted for structures and 3×3 shifted for energies, which are extrapolated from a Gaussian smearing of 0.2 eV. Each energy had a search for lower electronic states. rev-vdW-DF2's also tested for a magnet, and the other methods have spin only where it found one. Free molecules and solids were relaxed in rev-vdW-DF2 too, in cells and meshes of their own, and each method has one cutoff for them and the slab. Atoms count as bonded within 1.22 times the sum of their covalent radii plus 0.1 Å, and hollows of different stacking aren't told apart. Wavenumbers are with the slab held still, so by the reduced mass the stretch of a bond to one of its atoms is too low, by up to about half where that atom is much the lighter.", "search": "The learned potential PET-MAD relaxed 112 starts, which were made by docking it at random sites. It then tried 96 changes to the lowest. Another learned potential relaxed 144 more starts. DFT relaxed 5 of the proposed structures.", "known_errors": ["Against 9 binding energies of H, O and small molecules on Ru, Rh and Ir, derived from measurements, the mean absolute error was 0.33 eV (29% of the mean size) in rev-vdW-DF2, 0.49 (43%) in r²SCAN+rVV10, 0.33 (29%) in optB88-vdW and 0.29 (25%) in RPBE. In rev-vdW-DF2, all of them were too strong. RPBE's error is mostly that of NH₃ and two alkanes, which it binds too weakly or not at all. In rev-vdW-DF2, 7 differences between them of over 0.2 eV (0.61 on average) were 25% off, and 100% had the right sign. So rev-vdW-DF2 missed our pass mark (0.2 eV and 25%, with differences under 50% off and 85% right in sign). Trends between faces are barely tested. No measured case had a halogen, a precursor or a large ligand, or was on Mo or a compound.", "A random 75 early fragments were searched again, about three times as hard and from another seed. In rev-vdW-DF2 that found a state over 0.1 eV lower (3% of a mean formation energy) in 6 of them, by at most 0.8 eV. The larger ones among them had had about 50 to 65 starts on PET-MAD, where later ones have 112."], "first_starts_that_became_something_else_on_PET-MAD": {"cyclo[C(CH2CH3)CCHCHCHCH]* + H*": 4, "cyclo[C(CH2CH3)CHCCHCHCH]* + H*": 2, "cyclo[C(CH2CH3)CCHCCHCH]* + 2 H*": 1, "cyclo[C(CH2CH3)CHCHCCHCH]* + H*": 1, "others": 1}, "adsorption_energy_eV": {"reaction": "PhEt(g) → PhEt*", "rev-vdW-DF2": -2.04, "r²SCAN+rVV10": -2.41, "optB88-vdW": -1.88, "RPBE": -0.08, "range": "2.33 eV, 145% of their mean size (0.53 eV without RPBE)", "signs": "agree"}, "formation_energy_eV": {"reaction": "8 CH4(g) → PhEt* + 11 H2(g)", "rev-vdW-DF2": 5.46, "r²SCAN+rVV10": 6.17, "optB88-vdW": 5.54, "RPBE": 8.4, "range": "2.94 eV, 46% of their mean size (0.71 eV without RPBE)", "signs": "agree"}, "desorption": {"about": "Whole, by detailed balance with an ideal gas, assuming that every collision sticks with no barrier, on 15 sites a nm². It may react sooner. The adsorbate's atoms vibrate harmonically on a rigid slab, with imaginary modes and those under 50 cm⁻¹ raised to that, which understates the entropy of what is loosely bound.", "°C": [200, 300, 400], "rev-vdW-DF2_zero_point_change_on_adsorbing_eV": -0.17, "free_energy_of_adsorption_at_10_Pa_eV": {"rev-vdW-DF2": [-0.74, -0.45, -0.16], "r²SCAN+rVV10": [-1.11, -0.81, -0.52], "optB88-vdW": [-0.58, -0.29, 0.0]}, "log10_rate_constant_per_s": {"rev-vdW-DF2": [-4.0, -0.1, 2.6], "r²SCAN+rVV10": [-7.9, -3.3, -0.1], "optB88-vdW": [-2.3, 1.3, 3.8], "range": [5.6, 4.6, 3.9]}, "unbound_at_this_structure_or_too_weakly_bound_for_a_rate_in": ["RPBE"]}, "in_rev-vdW-DF2": {"bonded": "C to 1 Mo (×7); H to 1 Mo", "bonds_to_the_slab_Å": {"C5–Mo(s)": [2.61], "H7–Mo(s)": [2.1], "C8–Mo(s)": [2.29], "C9–Mo(s)": [2.38], "C11–Mo(s)": [2.33], "C13–Mo(s)": [2.33], "C15–Mo(s)": [2.28], "C17–Mo(s)": [2.37]}, "own_bonds_Å": {"C1–C5": 1.52, "C5–H7": 1.16, "C5–C8": 1.52, "C8–C9": 1.46, "C9–C11": 1.45, "C11–C13": 1.46, "C13–C15": 1.45, "C8–C17": 1.44, "C15–C17": 1.46}, "bader_charge_e": -1.14, "bader_charges_e": {"C1": 0.03, "C5": -0.0, "C8": -0.16, "C9": -0.2, "C11": -0.21, "C13": -0.22, "C15": -0.22, "C17": -0.21}, "work_function_eV": {"clean": 4.27, "with_it": 3.58}, "d_band_centre_of_the_bonded_atoms_when_clean_eV": -0.09, "largest_move_of_a_slab_atom_Å": 0.13, "wavenumbers_cm-1": "84 105 136 147 175 212 224 242 254 284 399 406 423 495 540 550 621 647 680 716 733 742 794 865 936 942 969 1036 1050 1093 1115 1130 1225 1250 1298 1300 1319 1328 1343 1361 1384 1411 1424 1477 2319 2797 2926 2973 2980 2984 3004 3009 3019 3023", "poses_and_their_eV_above_it_on_the_structures_mesh": [["C to 1 Mo (×7); H to 1 Mo", 0.0], ["C to 1 Mo (×6)", 0.01], ["C to 1 Mo (×6)", 0.19], ["C to 1 Mo (×6)", 0.2], ["C to 1 Mo (×2); C to 2 Mo (×3); H to 1 Mo", 0.33]], "structure_Å": "C1 0.00 0.00 2.89; H2 1.07 0.16 3.10; H3 -0.59 0.26 3.78; H4 -0.30 0.71 2.09; C5 -0.26 -1.43 2.45; H6 -0.04 -2.13 3.28; H7 0.57 -1.68 1.69; C8 -1.65 -1.73 1.90; C9 -2.70 -0.72 1.84; H10 -2.49 0.22 2.36; C11 -4.09 -1.13 1.80; H12 -4.80 -0.49 2.33; C13 -4.44 -2.56 1.79; H14 -5.36 -2.82 2.32; C15 -3.38 -3.56 1.80; H16 -3.60 -4.48 2.36; C17 -1.98 -3.13 1.82; H18 -1.30 -3.82 2.34; Mo(s) -0.49 -2.53 0.09; Mo(s) -3.83 0.36 0.03; Mo(s) -4.72 -4.05 0.02"}, "run_times": ["a search for a fragment's poses with the learned potential PET-MAD (102 atoms): 737 s on 16 vCPUs (AMD EPYC).", "relaxations with a learned potential, and not DFT (102 atoms): 21 s on one shared H100.", "rev-vdW-DF2 relaxation of a slab, 6 runs (84 to 102 atoms): 71 to 567 s each on 16 vCPUs (AMD EPYC, Intel Xeon).", "rev-vdW-DF2 single point on a slab, with a search for lower electronic states, 4 runs (84 to 102 atoms): 73 to 894 s each on 16 vCPUs (AMD EPYC, Intel Xeon).", "r²SCAN+rVV10 single point on a slab, with a search for lower electronic states, 2 runs (84 to 102 atoms): 220 to 340 s each on 16 vCPUs (AMD EPYC, Intel Xeon).", "optB88-vdW single point on a slab, with a search for lower electronic states, 2 runs (84 to 102 atoms): 70 to 280 s each on 16 vCPUs (AMD EPYC, Intel Xeon).", "RPBE single point on a slab, with a search for lower electronic states, 2 runs (84 to 102 atoms): 80 to 239 s each on 16 vCPUs (AMD EPYC, Intel Xeon).", "rev-vdW-DF2 force constants of an adsorbate by finite differences in the DFT code, 3 runs (102 atoms): 740 to 2,728 s each on 16 vCPUs (AMD EPYC, Intel Xeon)."]}